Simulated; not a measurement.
{"material": "amorphous Ni₅₅Zr₂₆N₁₀W₉", "family": "amorphous metals", "design": {"base": "Ni", "second": "N", "second_percent": 10, "third": "W", "third_percent": 9, "fourth": "Zr", "fourth_percent": 26}, "nominal_atomic_percent": {"N": 10.0, "Ni": 55.0, "W": 9.0, "Zr": 26.0}, "method": "One cell of this glass, which learned potentials quenched from the melt and DFT then relaxed. One cell's values scatter about the glass's. Where there is nitrogen, springs keep its atoms from pairing while a cell is hot, so a real melt might lose that nitrogen as gas. So fast a quench leaves more disorder than a real glass has, and the composition may really crystallise or unmix. VASP then calculated the cells in r²SCAN at one k-point, without spin. A cell counts as relaxed if no force is over 0.15 eV/Å. A learned potential proposes how the ions follow a strain, and directions in which it slides are pinned. That can leave one cell's modulus a fifth too high. The moduli are Voigt's averages, an upper bound. Neighbours are counted within the mean of their solid-angle shells (but within 0.4 Å of the sum of their covalent radii for a pair with N), and their means are over the atoms. The mean bond length is over all those pairs. The check against measurements used each kind of bond's median instead, and not this mean. The formation energy is from the elements' crystals and molecules, whose runs had their own cutoff and k-meshes, with no correction.", "check_against_measurements": {"summary": "Against measurements on amorphous metals, this method's mean error, and its root-mean-square error in a change, were: density 3% high and 9% (31 cases); Young's modulus 9% low and 17% (58 cases, and 2 with no value). Over amorphous materials of all sorts, they were 1% high and 2% for 50 bond lengths, and 1% high and 13% for 53 coordination numbers. No formation energy or thermal conductivity was compared. Magnetisations were compared almost only for alloys rich in Fe, Co and Ni. The spins start parallel, so a dilute alloy can keep a moment here and really be no ferromagnet, as Co₄₅Y₅₅ did, with 0.12 T.", "properties": {"density": {"bar": "missed, with an error in a change of 9%, against a bar of 5.5% and 80% for predicting no change", "least_change_taken_as_resolved": "10%"}, "Young's modulus": {"bar": "missed, with an error in a change of 17% (20% among films), against a bar of 11% and 81% for predicting no change", "least_change_taken_as_resolved": "22%"}}}, "atoms_in_the_cell": {"N": 10, "Ni": 55, "W": 9, "Zr": 26}, "density_g_per_cm3": 9.036, "youngs_modulus_gpa": null, "mean_coordination": 10.82, "mean_bond_length_angstrom": 2.671, "formation_energy_ev_per_atom": -0.363, "bulk_modulus_gpa": null, "shear_modulus_gpa": null, "failures": [], "structure_from_the_learned_potential": {"cubic_cell_side_angstrom": 11.089, "positions_angstrom": {"N": [[4.729, 4.948, 11.017], [8.703, 4.735, 5.87], [5.241, 3.52, 8.351], [10.294, 10.947, 7.225], [5.339, 2.423, 1.434], [5.746, 3.445, 5.38], [3.842, 0.988, 4.934], [6.259, 0.083, 3.134], [4.611, 7.237, 9.576], [10.688, 5.68, 2.781]], "Ni": [[9.903, 0.662, 0.544], [1.634, 9.769, 3.899], [10.403, 3.124, 10.917], [5.86, 10.927, 7.016], [3.867, 6.677, 6.626], [0.439, 2.56, 6.674], [2.929, 6.123, 2.655], [10.168, 9.747, 10.158], [8.527, 8.937, 5.31], [1.789, 1.49, 8.425], [2.169, 3.745, 8.078], [0.825, 0.452, 10.488], [1.319, 5.881, 7.299], [7.882, 10.995, 10.198], [8.571, 3.606, 9.237], [8.068, 6.491, 5.463], [7.518, 1.618, 8.176], [2.666, 8.535, 2.176], [9.14, 3.229, 6.973], [3.746, 0.117, 8.173], [8.062, 8.457, 9.806], [10.389, 5.456, 10.626], [0.792, 7.311, 0.401], [3.69, 7.736, 4.362], [8.706, 9.862, 1.093], [4.203, 9.632, 0.749], [2.739, 7.735, 8.592], [2.127, 3.921, 3.336], [2.113, 9.291, 10.522], [6.926, 3.399, 1.875], [5.691, 0.757, 9.387], [6.959, 1.948, 5.865], [10.364, 2.544, 3.649], [1.656, 2.939, 10.354], [6.216, 6.637, 3.898], [2.307, 3.892, 5.815], [4.029, 9.186, 6.956], [9.28, 6.713, 3.51], [2.603, 10.86, 6.043], [4.994, 7.761, 2.165], [8.157, 4.681, 0.164], [6.565, 9.009, 0.521], [8.231, 2.183, 0.184], [10.005, 9.064, 3.395], [8.392, 7.66, 7.468], [1.585, 5.468, 9.898], [6.159, 6.919, 8.377], [2.652, 0.052, 1.912], [1.983, 6.06, 4.987], [10.813, 0.231, 3.457], [6.991, 10.812, 4.915], [3.849, 2.427, 9.278], [5.214, 5.289, 2.129], [7.526, 5.837, 2.159], [9.651, 5.599, 7.251]], "W": [[0.726, 7.254, 3.304], [11.017, 9.938, 5.63], [1.923, 8.25, 6.138], [10.517, 7.458, 5.75], [11.004, 4.11, 8.586], [3.164, 0.509, 10.574], [8.375, 6.084, 9.281], [0.952, 4.98, 1.333], [9.565, 4.19, 2.038]], "Zr": [[4.275, 10.187, 3.911], [9.328, 7.38, 0.944], [3.572, 3.527, 1.032], [10.01, 1.307, 8.902], [7.231, 8.955, 3.03], [1.184, 10.201, 8.255], [11.043, 7.45, 8.927], [0.43, 9.753, 1.392], [5.246, 1.994, 3.638], [6.219, 6.537, 11.068], [6.08, 3.268, 10.366], [1.841, 1.611, 4.481], [9.391, 1.178, 5.658], [10.777, 4.643, 4.927], [4.322, 2.268, 6.705], [4.04, 5.241, 8.837], [4.4, 5.035, 4.663], [8.276, 10.117, 7.703], [7.595, 4.077, 4.231], [8.386, 1.07, 2.701], [0.793, 1.959, 1.586], [6.092, 8.124, 6.017], [5.899, 0.429, 0.958], [5.137, 9.284, 9.372], [6.775, 4.466, 7.218], [3.326, 6.909, 0.24]]}}, "structure_relaxed_by_dft": {"cubic_cell_side_angstrom": 11.076, "positions_angstrom": {"N": [[4.696, 5.006, 0.074], [8.717, 4.726, 6.016], [5.297, 3.515, 8.403], [10.251, 10.779, 7.385], [5.37, 2.536, 1.556], [5.822, 3.453, 5.417], [3.909, 0.965, 4.923], [6.281, 0.055, 3.098], [4.584, 7.268, 9.647], [10.674, 5.958, 2.287]], "Ni": [[9.845, 0.607, 0.56], [1.611, 9.711, 3.927], [10.378, 3.1, 10.885], [5.751, 10.853, 6.948], [3.766, 6.6, 6.682], [0.49, 2.197, 6.469], [2.907, 6.015, 2.625], [10.268, 9.687, 10.202], [8.441, 8.928, 5.388], [1.782, 1.688, 8.455], [2.353, 3.912, 7.746], [0.802, 0.535, 10.488], [1.134, 5.942, 7.215], [7.831, 10.888, 10.267], [8.697, 3.703, 9.173], [8.032, 6.492, 5.481], [7.495, 1.699, 8.322], [2.671, 8.488, 2.201], [9.179, 3.07, 6.938], [3.74, 0.183, 8.208], [8.072, 8.488, 9.907], [10.33, 5.436, 10.095], [0.751, 7.473, 10.932], [3.625, 7.708, 4.364], [8.744, 9.744, 1.099], [4.167, 9.685, 0.798], [2.552, 7.74, 8.624], [1.621, 4.013, 3.203], [2.134, 9.429, 10.486], [7.1, 3.273, 1.912], [5.685, 0.794, 9.46], [7.011, 1.897, 5.965], [10.392, 2.537, 3.767], [1.748, 3.093, 10.372], [6.285, 6.642, 3.835], [2.392, 3.771, 5.52], [3.927, 9.17, 7.015], [9.359, 6.487, 3.571], [2.599, 10.921, 6.042], [4.976, 7.782, 2.232], [8.308, 4.555, 0.216], [6.521, 9.146, 0.557], [8.136, 2.075, 10.988], [9.98, 8.981, 3.411], [8.278, 7.594, 7.502], [1.588, 5.569, 9.576], [6.041, 6.975, 8.411], [2.616, 0.126, 1.935], [1.939, 6.003, 4.946], [10.813, 0.195, 3.509], [6.951, 10.81, 4.901], [3.907, 2.472, 9.301], [5.305, 5.18, 2.164], [7.639, 5.713, 2.164], [9.621, 5.474, 7.538]], "W": [[0.798, 7.236, 3.29], [10.959, 9.766, 5.725], [1.854, 8.234, 6.112], [10.417, 7.31, 5.674], [0.145, 3.746, 8.467], [3.129, 0.646, 10.615], [8.13, 6.127, 9.407], [0.923, 5.118, 0.941], [9.746, 4.197, 2.123]], "Zr": [[4.277, 10.168, 3.857], [9.449, 7.255, 0.92], [3.55, 3.574, 1.21], [9.924, 1.219, 8.905], [7.274, 8.959, 3.032], [1.271, 10.323, 8.232], [10.814, 7.642, 8.604], [0.451, 9.757, 1.425], [5.387, 1.972, 3.756], [6.192, 6.679, 0.152], [6.097, 3.443, 10.432], [1.916, 1.546, 4.311], [9.322, 0.918, 5.658], [10.852, 4.449, 5.33], [4.345, 2.308, 6.714], [4.08, 5.239, 8.944], [4.477, 5.096, 4.668], [8.088, 10.08, 7.771], [7.726, 4.049, 4.309], [8.447, 1.085, 2.674], [0.746, 2.028, 1.559], [5.976, 8.086, 5.988], [5.861, 0.564, 0.976], [5.006, 9.325, 9.42], [6.788, 4.481, 7.246], [3.26, 6.928, 0.243]]}}, "notes_on_the_results": {"why_null": "Values of youngs_modulus_gpa, bulk_modulus_gpa and shear_modulus_gpa that aren't known to be sound are left out."}, "run_times": ["melt and quench on the learned potential PET-MAD-S 1.6, 6 runs (100 atoms): 5,855 to 8,616 s each on 4 vCPUs (AMD EPYC, Intel Xeon).", "r²SCAN relaxation in VASP, 6 runs (100 atoms): 1,794 to 5,336 s each on 16 vCPUs (AMD EPYC, Intel Xeon).", "r²SCAN elastic constants in VASP, 6 runs (100 atoms): 2,021 to 3,223 s each on 16 vCPUs (AMD EPYC, Intel Xeon)."]}